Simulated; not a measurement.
{"series": "Au_Se in monolayer WSe₂", "what_changes": "the biaxial strain", "about": "These values are gathered from the members' own records, and the series may have further members that aren't given here. A pair of members is compared in the methods that have both. The methods disagree on it if two put it in opposite orders, each by more than any stated margin, and it's otherwise too close to tell if one is within that margin. Signs are counted likewise. A percentage is null where the mean size is within the margin. Agreement between methods doesn't show that they're right.", "quantities": [{"quantity": "the neutral defect's formation energy, with every element from its own phase, in eV", "methods_and_checks": ["Plane-wave DFT, of single defects or pairs in free-standing monolayers, in cells of 72 to 252 sites at Γ, with no spin–orbit coupling. Each charge's lowest shape and spin was searched for, and charged cells are corrected to a lone defect. HSE06, r²SCAN+rVV10 and rev-vdW-DF2 are relaxed on their own lattices. The screened hybrid, whose exact exchange follows the sheet's screening, is a single point on HSE06's structure. X_Y is X on a site of Y, v a vacancy, ad an adatom and i an interstitial. The levels missed their lab check, by about 15% of the gap against 12 that were measured on substrates, and ordered those no better than chance. HSE06's type of doping was right in 24 of 26 cases. No formation energy was checked against a measurement."], "members": [{"member": "-2%", "HSE06": 3.34, "r²SCAN+rVV10": 3.43, "rev-vdW-DF2": 3.11}, {"member": "0%", "HSE06": 3.44, "r²SCAN+rVV10": 3.52, "rev-vdW-DF2": 3.21}, {"member": "+2%", "HSE06": 3.49, "r²SCAN+rVV10": 3.56, "rev-vdW-DF2": 3.25}, {"member": "+4%", "HSE06": 3.48, "r²SCAN+rVV10": 3.55, "rev-vdW-DF2": 3.24}], "agreement": {"margin": 0.1, "all methods": {"on_each_member's_sign": {"agree": 4, "disagree": 0}, "on_each_pair's_order": {"agree": 2, "disagree": 0, "too_close_to_tell": 4}}, "r²SCAN+rVV10 against HSE06": {"on_each_member's_sign": {"agree": 4, "disagree": 0}, "on_each_pair's_order": {"agree": 2, "disagree": 0, "too_close_to_tell": 4}, "mean_difference": 0.0775, "mean_absolute_difference_as_percent_of_the_mean_size": 2.3, "mean_absolute_difference_in_changes_between_members_as_percent_of_their_mean_size": null}, "rev-vdW-DF2 against HSE06": {"on_each_member's_sign": {"agree": 4, "disagree": 0}, "on_each_pair's_order": {"agree": 2, "disagree": 0, "too_close_to_tell": 4}, "mean_difference": -0.235, "mean_absolute_difference_as_percent_of_the_mean_size": 6.8, "mean_absolute_difference_in_changes_between_members_as_percent_of_their_mean_size": null}}}, {"quantity": "the (+1/0) level, in eV above the middle of each method's own gap", "methods_and_checks": ["Plane-wave DFT, of single defects or pairs in free-standing monolayers, in cells of 72 to 252 sites at Γ, with no spin–orbit coupling. Each charge's lowest shape and spin was searched for, and charged cells are corrected to a lone defect. HSE06, r²SCAN+rVV10 and rev-vdW-DF2 are relaxed on their own lattices. The screened hybrid, whose exact exchange follows the sheet's screening, is a single point on HSE06's structure. X_Y is X on a site of Y, v a vacancy, ad an adatom and i an interstitial. The levels missed their lab check, by about 15% of the gap against 12 that were measured on substrates, and ordered those no better than chance. HSE06's type of doping was right in 24 of 26 cases. No formation energy was checked against a measurement."], "members": [{"member": "-2%", "note": "HSE06's gap is 2.15 eV.", "HSE06": -0.21, "screened hybrid": -0.2, "r²SCAN+rVV10": -0.2, "rev-vdW-DF2": -0.16}, {"member": "0%", "note": "HSE06's gap is 2.08 eV.", "HSE06": -0.27, "screened hybrid": -0.25, "r²SCAN+rVV10": -0.24, "rev-vdW-DF2": -0.25}, {"member": "+2%", "note": "HSE06's gap is 1.79 eV.", "HSE06": -0.21, "screened hybrid": -0.18, "r²SCAN+rVV10": -0.19, "rev-vdW-DF2": -0.19}, {"member": "+4%", "note": "HSE06's gap is 1.49 eV.", "HSE06": -0.19, "screened hybrid": -0.18, "r²SCAN+rVV10": -0.22, "rev-vdW-DF2": -0.18}], "agreement": {"margin": 0.1, "all methods": {"on_each_member's_sign": {"agree": 4, "disagree": 0}, "on_each_pair's_order": {"agree": 0, "disagree": 0, "too_close_to_tell": 6}}, "screened hybrid against HSE06": {"on_each_member's_sign": {"agree": 4, "disagree": 0}, "on_each_pair's_order": {"agree": 0, "disagree": 0, "too_close_to_tell": 6}, "mean_difference": 0.0175, "mean_absolute_difference_as_percent_of_the_mean_size": 8.0, "mean_absolute_difference_in_changes_between_members_as_percent_of_their_mean_size": null}, "r²SCAN+rVV10 against HSE06": {"on_each_member's_sign": {"agree": 4, "disagree": 0}, "on_each_pair's_order": {"agree": 0, "disagree": 0, "too_close_to_tell": 6}, "mean_difference": 0.0075, "mean_absolute_difference_as_percent_of_the_mean_size": 10.2, "mean_absolute_difference_in_changes_between_members_as_percent_of_their_mean_size": null}, "rev-vdW-DF2 against HSE06": {"on_each_member's_sign": {"agree": 4, "disagree": 0}, "on_each_pair's_order": {"agree": 0, "disagree": 0, "too_close_to_tell": 6}, "mean_difference": 0.025, "mean_absolute_difference_as_percent_of_the_mean_size": 11.4, "mean_absolute_difference_in_changes_between_members_as_percent_of_their_mean_size": null}}}, {"quantity": "the (0/-1) level, in eV above the middle of each method's own gap", "methods_and_checks": ["Plane-wave DFT, of single defects or pairs in free-standing monolayers, in cells of 72 to 252 sites at Γ, with no spin–orbit coupling. Each charge's lowest shape and spin was searched for, and charged cells are corrected to a lone defect. HSE06, r²SCAN+rVV10 and rev-vdW-DF2 are relaxed on their own lattices. The screened hybrid, whose exact exchange follows the sheet's screening, is a single point on HSE06's structure. X_Y is X on a site of Y, v a vacancy, ad an adatom and i an interstitial. The levels missed their lab check, by about 15% of the gap against 12 that were measured on substrates, and ordered those no better than chance. HSE06's type of doping was right in 24 of 26 cases. No formation energy was checked against a measurement."], "members": [{"member": "-2%", "note": "HSE06's gap is 2.15 eV.", "HSE06": 0.76, "screened hybrid": 0.78, "r²SCAN+rVV10": 0.77, "rev-vdW-DF2": 0.8}, {"member": "0%", "note": "HSE06's gap is 2.08 eV.", "HSE06": 0.67, "screened hybrid": 0.7, "r²SCAN+rVV10": 0.69, "rev-vdW-DF2": 0.7}, {"member": "+2%", "note": "HSE06's gap is 1.79 eV.", "HSE06": 0.68, "screened hybrid": 0.7, "r²SCAN+rVV10": 0.69, "rev-vdW-DF2": 0.71}, {"member": "+4%", "note": "HSE06's gap is 1.49 eV.", "HSE06": 0.62, "screened hybrid": 0.64, "r²SCAN+rVV10": 0.59, "rev-vdW-DF2": 0.65}], "agreement": {"margin": 0.1, "all methods": {"on_each_member's_sign": {"agree": 4, "disagree": 0}, "on_each_pair's_order": {"agree": 1, "disagree": 0, "too_close_to_tell": 5}}, "screened hybrid against HSE06": {"on_each_member's_sign": {"agree": 4, "disagree": 0}, "on_each_pair's_order": {"agree": 1, "disagree": 0, "too_close_to_tell": 5}, "mean_difference": 0.0225, "mean_absolute_difference_as_percent_of_the_mean_size": 3.3, "mean_absolute_difference_in_changes_between_members_as_percent_of_their_mean_size": null}, "r²SCAN+rVV10 against HSE06": {"on_each_member's_sign": {"agree": 4, "disagree": 0}, "on_each_pair's_order": {"agree": 1, "disagree": 0, "too_close_to_tell": 5}, "mean_difference": 0.0025, "mean_absolute_difference_as_percent_of_the_mean_size": 2.6, "mean_absolute_difference_in_changes_between_members_as_percent_of_their_mean_size": null}, "rev-vdW-DF2 against HSE06": {"on_each_member's_sign": {"agree": 4, "disagree": 0}, "on_each_pair's_order": {"agree": 1, "disagree": 0, "too_close_to_tell": 5}, "mean_difference": 0.0325, "mean_absolute_difference_as_percent_of_the_mean_size": 4.8, "mean_absolute_difference_in_changes_between_members_as_percent_of_their_mean_size": null}}}]}